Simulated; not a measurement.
{"material": "Sc(0001) on MoO₂(010) (tugarinovite structure)", "family": "metal films on ceramics with which they would react", "design": {"metal": "Sc(0001)", "substrate": "MoO2(010)"}, "interface": "Sc(0001) on MoO₂(010) (tugarinovite structure)", "metal_structure": "hcp", "model": "A clean film on a clean face, at 0 K. It is strained to a common cell with at least six of its atoms to a layer, and never to a smaller one or a multiple of that, even where the two lattices match, so it usually meets the face at many different sites. The work of adhesion is the work to part them, or twice the metal's surface energy if that is less. The contact angle follows from it by the Young–Dupré equation.", "method": "r²SCAN+rVV10 with PAW at 450 eV, in the DFT code. The learned potential PET-MAD searched for the face's reconstruction and the film's placing, and DFT relaxed the lowest that it found, with the ceramic's lower half held and the film's outer layers rigid. There is no dipole correction. Each material's crystal and surface energy, and an insulator's band edges, were calculated once beforehand, and aren't among this design's timed runs.", "check_against_measurements": {"summary": "This method failed its check. On 45 pairs that would react, changes in the work of adhesion were 1.3 J/m² from those of liquid drops, mostly read at second hand, where 0.45 was allowed and predicting none gives 0.94. Under half of the large changes had the right sign. The drops' works were divided by 0.78, for temperature. A real drop lies on the products of its reaction, while this film lies on the unreacted crystal. The angle was not scored, and the height and any barrier are unchecked.", "properties": {}}, "known_limit": "There is no Hubbard U, and no spin unless the metal is a magnet, so the oxide's metal ions at the cut face may be poorly described.", "caution": "Some of these results are doubtful; see the notes after them.", "work_of_adhesion_J_per_m2": 3.0, "work_to_part_J_per_m2": 3.93, "work_to_part_before_sides_relax_J_per_m2": 6.5, "work_to_part_by_PET_MAD_J_per_m2": 3.27, "given_back_as_sides_relax_J_per_m2": {"film": 0.22, "ceramic": 2.36}, "contact_angle_degrees": 0, "metal_surface_energy_J_per_m2": 1.5, "ceramic_surface_energy_mean_of_both_faces_J_per_m2": 2.05, "first_layer_above_highest_ceramic_atom_angstrom": 0.7, "first_layer_to_nearest_ceramic_atom": {"Sc–O": {"least_angstrom": 1.95, "mean_angstrom": 2.09, "film_atoms": 14, "film_atoms_near_the_least": 13, "near_means_within_angstrom": 0.35}, "Sc–Mo": {"least_angstrom": 2.63, "mean_angstrom": 2.89, "film_atoms": 14, "film_atoms_near_the_least": 10, "near_means_within_angstrom": 0.35}}, "in_the_top_angstrom_of_a_cell_of_the_bare_face": "2 O", "area_angstrom2": 134.3, "film_principal_strains": [0.0652, -0.056], "angle_as_laid_between_film_shortest_in_plane_bond_and_face_shortest_repeat_degrees": 23.6, "k_mesh": [5, 1, 1], "crystals": ["MoO₂ is indexed in P21/c, with a = 5.522 Å, b = 4.864 Å, c = 5.625 Å, β = 120.2°, as DFT relaxed it. It started from the Materials Project's entry mp-559140, which PET-MAD relaxed first."], "structure_relaxed_by_PET_MAD": {"cell_angstrom": [[-2.851, -4.774, 0.0], [19.574, -14.323, 0.0], [0.0, 0.0, 30.012]], "elements": ["O", "O", "O", "O", "O", "O", "O", "O", "O", "O", "Mo", "Mo", "Mo", "Mo", "Mo", "Mo", "Mo", "Mo", "Mo", "Mo", "O", "O", "O", "O", "O", "O", "O", "O", "O", "O", "O", "O", "O", "O", "O", "O", "O", "O", "O", "O", "Mo", "Mo", "Mo", "Mo", "Mo", "Mo", "Mo", "Mo", "Mo", "Mo", "O", "O", "O", "O", "O", "O", "O", "O", "O", "O", "O", "O", "O", "O", "O", "O", "O", "O", "O", "O", "Mo", "Mo", "Mo", "Mo", "Mo", "Mo", "Mo", "Mo", "Mo", "Mo", "O", "O", "O", "O", "O", "O", "O", "O", "O", "O", "O", "O", "O", "O", "O", "O", "O", "O", "O", "O", "Mo", "Mo", "Mo", "Mo", "Mo", "Mo", "Mo", "Mo", "Mo", "Mo", "O", "O", "O", "O", "O", "O", "O", "O", "O", "O", "Sc", "Sc", "Sc", "Sc", "Sc", "Sc", "Sc", "Sc", "Sc", "Sc", "Sc", "Sc", "Sc", "Sc", "Sc", "Sc", "Sc", "Sc", "Sc", "Sc", "Sc", "Sc", "Sc", "Sc", "Sc", "Sc", "Sc", "Sc", "Sc", "Sc", "Sc", "Sc", "Sc", "Sc", "Sc", "Sc", "Sc", "Sc", "Sc", "Sc", "Sc", "Sc", "Sc", "Sc", "Sc", "Sc", "Sc", "Sc", "Sc", "Sc", "Sc", "Sc", "Sc", "Sc", "Sc", "Sc"], "positions_angstrom": [[15.513, -11.894, 5.5], [9.888, -11.894, 5.5], [7.113, -7.12, 5.5], [1.488, -7.12, 5.5], [-1.287, -2.346, 5.5], [13.242, -13.856, 5.949], [10.467, -9.082, 5.949], [4.842, -9.082, 5.949], [2.067, -4.307, 5.949], [18.867, -13.856, 5.949], [9.117, -13.031, 6.766], [6.342, -8.257, 6.766], [3.568, -3.482, 6.766], [-2.057, -3.482, 6.766], [14.742, -13.031, 6.766], [13.094, -15.495, 6.934], [10.319, -10.72, 6.934], [7.545, -5.946, 6.934], [1.92, -5.946, 6.934], [18.719, -15.495, 6.934], [12.066, -10.129, 7.657], [6.441, -10.129, 7.657], [3.667, -5.354, 7.657], [-1.958, -5.354, 7.657], [14.841, -14.903, 7.657], [10.776, -12.443, 7.828], [8.002, -7.668, 7.828], [2.376, -7.668, 7.828], [-0.398, -2.894, 7.828], [16.401, -12.443, 7.828], [13.611, -12.482, 8.226], [7.986, -12.482, 8.226], [5.211, -7.707, 8.226], [2.436, -2.933, 8.226], [16.385, -17.256, 8.226], [11.934, -14.848, 8.269], [9.16, -10.074, 8.269], [6.385, -5.299, 8.269], [0.76, -5.299, 8.269], [17.559, -14.848, 8.269], [13.148, -10.847, 9.26], [7.523, -10.847, 9.26], [4.749, -6.073, 9.26], [-0.876, -6.073, 9.26], [15.923, -15.622, 9.26], [11.981, -13.014, 9.29], [9.207, -8.239, 9.29], [3.581, -8.239, 9.29], [0.807, -3.465, 9.29], [17.606, -13.014, 9.29], [10.309, -13.796, 10.223], [7.534, -9.022, 10.223], [4.76, -4.247, 10.223], [-0.866, -4.247, 10.223], [15.934, -13.796, 10.223], [11.554, -11.395, 10.324], [8.779, -6.62, 10.324], [3.154, -6.62, 10.324], [0.379, -1.846, 10.324], [14.328, -16.169, 10.324], [14.339, -11.417, 10.647], [8.742, -11.396, 10.651], [5.962, -6.63, 10.623], [0.367, -6.616, 10.646], [17.128, -16.189, 10.674], [13.113, -13.8, 10.728], [10.365, -8.999, 10.742], [4.722, -9.03, 10.712], [1.956, -4.259, 10.744], [18.748, -13.808, 10.75], [9.198, -13.033, 11.655], [6.391, -8.248, 11.638], [3.653, -3.479, 11.672], [-1.984, -3.5, 11.669], [14.766, -13.045, 11.675], [13.038, -15.605, 11.749], [10.342, -10.818, 11.74], [7.496, -6.043, 11.748], [1.926, -6.069, 11.789], [18.696, -15.628, 11.792], [12.017, -10.056, 12.711], [6.338, -10.068, 12.648], [3.582, -5.264, 12.746], [-2.053, -5.29, 12.69], [14.743, -14.868, 12.702], [10.678, -12.413, 12.837], [7.916, -7.667, 12.816], [2.344, -7.74, 12.832], [-0.424, -2.962, 12.826], [16.247, -12.431, 12.858], [13.56, -12.507, 13.188], [8.045, -12.442, 13.205], [5.141, -7.701, 13.034], [2.421, -2.843, 13.045], [16.354, -17.339, 13.201], [11.915, -14.785, 13.109], [9.164, -9.988, 13.123], [6.38, -5.377, 13.179], [0.826, -5.341, 13.238], [17.628, -14.88, 13.225], [13.161, -10.834, 14.176], [7.492, -10.728, 13.978], [4.652, -6.122, 14.126], [-0.932, -5.995, 14.042], [15.848, -15.666, 14.066], [11.898, -13.003, 14.184], [9.237, -8.183, 14.132], [3.698, -8.332, 14.221], [0.971, -3.438, 14.228], [17.524, -12.999, 14.209], [10.084, -13.792, 15.387], [7.723, -9.162, 15.298], [5.023, -4.374, 15.498], [-0.598, -4.196, 15.433], [15.762, -13.999, 15.371], [12.974, -12.257, 15.787], [7.232, -11.785, 15.714], [5.148, -7.635, 15.644], [2.36, -2.539, 15.663], [16.993, -16.125, 15.827], [17.192, -18.031, 16.274], [14.594, -19.212, 16.82], [19.926, -19.975, 16.682], [17.147, -21.546, 16.649], [22.825, -21.905, 16.763], [19.953, -23.32, 16.469], [25.555, -23.738, 16.353], [22.679, -25.095, 16.674], [28.753, -26.545, 16.316], [25.641, -27.477, 16.814], [31.431, -28.174, 16.774], [28.643, -29.651, 16.592], [34.454, -30.123, 16.608], [31.644, -31.59, 16.393], [18.125, -19.505, 19.237], [15.378, -20.912, 19.402], [20.968, -21.572, 19.32], [18.171, -22.981, 19.313], [23.853, -23.568, 19.307], [20.964, -24.888, 19.323], [26.676, -25.51, 19.263], [23.792, -26.921, 19.28], [29.449, -27.667, 19.281], [26.704, -29.112, 19.219], [32.29, -29.803, 19.223], [29.459, -31.082, 19.389], [15.446, -17.455, 19.37], [32.182, -33.112, 19.364], [17.337, -17.78, 21.92], [14.514, -19.144, 21.92], [20.133, -19.826, 21.92], [17.31, -21.19, 21.92], [22.93, -21.872, 21.92], [20.106, -23.236, 21.92], [25.726, -23.919, 21.92], [22.902, -25.283, 21.92], [28.522, -25.965, 21.92], [25.699, -27.329, 21.92], [31.318, -28.011, 21.92], [28.495, -29.375, 21.92], [34.115, -30.057, 21.92], [31.291, -31.421, 21.92], [18.26, -19.599, 24.512], [15.437, -20.963, 24.512], [21.056, -21.645, 24.512], [18.233, -23.009, 24.512], [23.853, -23.691, 24.512], [21.029, -25.055, 24.512], [26.649, -25.737, 24.512], [23.826, -27.102, 24.512], [29.445, -27.784, 24.512], [26.622, -29.148, 24.512], [32.242, -29.83, 24.512], [29.418, -31.194, 24.512], [15.464, -17.553, 24.512], [32.214, -33.24, 24.512]]}, "structure_relaxed_by_DFT": {"cell_angstrom": [[-2.851, -4.774, 0.0], [19.574, -14.323, 0.0], [0.0, 0.0, 30.012]], "elements": ["O", "O", "O", "O", "O", "O", "O", "O", "O", "O", "Mo", "Mo", "Mo", "Mo", "Mo", "Mo", "Mo", "Mo", "Mo", "Mo", "O", "O", "O", "O", "O", "O", "O", "O", "O", "O", "O", "O", "O", "O", "O", "O", "O", "O", "O", "O", "Mo", "Mo", "Mo", "Mo", "Mo", "Mo", "Mo", "Mo", "Mo", "Mo", "O", "O", "O", "O", "O", "O", "O", "O", "O", "O", "O", "O", "O", "O", "O", "O", "O", "O", "O", "O", "Mo", "Mo", "Mo", "Mo", "Mo", "Mo", "Mo", "Mo", "Mo", "Mo", "O", "O", "O", "O", "O", "O", "O", "O", "O", "O", "O", "O", "O", "O", "O", "O", "O", "O", "O", "O", "Mo", "Mo", "Mo", "Mo", "Mo", "Mo", "Mo", "Mo", "Mo", "Mo", "O", "O", "O", "O", "O", "O", "O", "O", "O", "O", "Sc", "Sc", "Sc", "Sc", "Sc", "Sc", "Sc", "Sc", "Sc", "Sc", "Sc", "Sc", "Sc", "Sc", "Sc", "Sc", "Sc", "Sc", "Sc", "Sc", "Sc", "Sc", "Sc", "Sc", "Sc", "Sc", "Sc", "Sc", "Sc", "Sc", "Sc", "Sc", "Sc", "Sc", "Sc", "Sc", "Sc", "Sc", "Sc", "Sc", "Sc", "Sc", "Sc", "Sc", "Sc", "Sc", "Sc", "Sc", "Sc", "Sc", "Sc", "Sc", "Sc", "Sc", "Sc", "Sc"], "positions_angstrom": [[15.513, -11.894, 5.5], [9.888, -11.894, 5.5], [7.113, -7.12, 5.5], [1.488, -7.12, 5.5], [-1.287, -2.346, 5.5], [13.242, -13.856, 5.949], [10.467, -9.082, 5.949], [4.842, -9.082, 5.949], [2.067, -4.307, 5.949], [18.867, -13.856, 5.949], [9.117, -13.031, 6.766], [6.342, -8.257, 6.766], [3.568, -3.482, 6.766], [-2.057, -3.482, 6.766], [14.742, -13.031, 6.766], [13.094, -15.495, 6.934], [10.319, -10.72, 6.934], [7.545, -5.946, 6.934], [1.92, -5.946, 6.934], [18.719, -15.495, 6.934], [12.066, -10.129, 7.657], [6.441, -10.129, 7.657], [3.667, -5.354, 7.657], [-1.958, -5.354, 7.657], [14.841, -14.903, 7.657], [10.776, -12.443, 7.828], [8.002, -7.668, 7.828], [2.376, -7.668, 7.828], [-0.398, -2.894, 7.828], [16.401, -12.443, 7.828], [13.611, -12.482, 8.226], [7.986, -12.482, 8.226], [5.211, -7.707, 8.226], [2.436, -2.933, 8.226], [16.385, -17.256, 8.226], [11.934, -14.848, 8.269], [9.16, -10.074, 8.269], [6.385, -5.299, 8.269], [0.76, -5.299, 8.269], [17.559, -14.848, 8.269], [13.148, -10.847, 9.26], [7.523, -10.847, 9.26], [4.749, -6.073, 9.26], [-0.876, -6.073, 9.26], [15.923, -15.622, 9.26], [11.981, -13.014, 9.29], [9.207, -8.239, 9.29], [3.581, -8.239, 9.29], [0.807, -3.465, 9.29], [17.606, -13.014, 9.29], [10.309, -13.796, 10.223], [7.534, -9.022, 10.223], [4.76, -4.247, 10.223], [-0.866, -4.247, 10.223], [15.934, -13.796, 10.223], [11.554, -11.395, 10.324], [8.779, -6.62, 10.324], [3.154, -6.62, 10.324], [0.379, -1.846, 10.324], [14.328, -16.169, 10.324], [14.343, -11.428, 10.642], [8.722, -11.378, 10.704], [5.951, -6.624, 10.623], [0.364, -6.613, 10.652], [17.124, -16.174, 10.68], [13.102, -13.808, 10.722], [10.357, -8.976, 10.787], [4.698, -9.028, 10.698], [1.935, -4.257, 10.731], [18.728, -13.792, 10.752], [9.2, -13.024, 11.691], [6.39, -8.247, 11.62], [3.652, -3.478, 11.667], [-1.993, -3.492, 11.668], [14.777, -13.055, 11.66], [13.056, -15.632, 11.722], [10.342, -10.814, 11.761], [7.492, -6.067, 11.711], [1.926, -6.08, 11.786], [18.694, -15.624, 11.783], [12.02, -10.02, 12.732], [6.367, -10.063, 12.548], [3.586, -5.225, 12.717], [-2.04, -5.252, 12.659], [14.745, -14.868, 12.663], [10.735, -12.465, 12.791], [7.896, -7.68, 12.796], [2.354, -7.77, 12.803], [-0.422, -2.987, 12.792], [16.278, -12.488, 12.818], [13.606, -12.523, 13.185], [8.287, -12.375, 13.625], [5.123, -7.726, 13.01], [2.401, -2.846, 13.008], [16.382, -17.318, 13.226], [11.92, -14.824, 13.072], [9.252, -9.923, 13.167], [6.366, -5.448, 13.165], [0.848, -5.407, 13.257], [17.659, -14.893, 13.208], [13.189, -10.857, 14.122], [7.489, -10.561, 13.967], [4.602, -6.145, 14.068], [-0.964, -5.991, 14.02], [15.847, -15.625, 14.038], [11.949, -13.09, 14.158], [9.286, -8.088, 14.162], [3.746, -8.448, 14.21], [0.989, -3.431, 14.19], [17.57, -12.969, 14.212], [10.149, -13.93, 15.403], [7.694, -8.987, 15.227], [5.013, -4.419, 15.432], [-0.574, -4.193, 15.363], [15.79, -13.977, 15.343], [12.982, -12.25, 15.749], [7.113, -11.542, 15.726], [5.168, -7.67, 15.584], [2.497, -2.529, 15.613], [17.045, -16.098, 15.792], [17.258, -17.993, 16.205], [14.612, -19.187, 16.738], [19.978, -19.968, 16.574], [17.211, -21.547, 16.6], [22.881, -22.014, 16.687], [19.979, -23.32, 16.411], [25.603, -23.865, 16.273], [22.728, -25.158, 16.518], [28.686, -26.593, 15.857], [25.692, -27.467, 16.762], [31.425, -28.162, 16.738], [28.535, -29.655, 16.522], [34.472, -30.11, 16.562], [31.64, -31.58, 16.381], [18.048, -19.485, 19.133], [15.331, -20.948, 19.325], [20.932, -21.587, 19.244], [18.119, -22.978, 19.276], [23.838, -23.67, 19.234], [20.922, -24.918, 19.252], [26.635, -25.542, 19.195], [23.737, -26.969, 19.238], [29.362, -27.654, 19.16], [26.651, -29.139, 19.21], [32.248, -29.809, 19.188], [29.426, -31.073, 19.296], [15.386, -17.465, 19.304], [32.122, -33.117, 19.286], [17.306, -17.88, 21.835], [14.482, -19.245, 21.835], [20.102, -19.927, 21.835], [17.279, -21.291, 21.835], [22.898, -21.973, 21.835], [20.075, -23.337, 21.835], [25.695, -24.019, 21.835], [22.871, -25.383, 21.835], [28.491, -26.065, 21.835], [25.668, -27.429, 21.835], [31.287, -28.111, 21.835], [28.464, -29.476, 21.835], [34.084, -30.158, 21.835], [31.26, -31.522, 21.835], [18.229, -19.699, 24.428], [15.406, -21.063, 24.428], [21.025, -21.746, 24.428], [18.202, -23.11, 24.428], [23.822, -23.792, 24.428], [20.998, -25.156, 24.428], [26.618, -25.838, 24.428], [23.794, -27.202, 24.428], [29.414, -27.884, 24.428], [26.591, -29.248, 24.428], [32.211, -29.93, 24.428], [29.387, -31.294, 24.428], [15.433, -17.653, 24.428], [32.183, -33.34, 24.428]]}, "work_of_adhesion_is_capped": "The calculated work to part is larger than the metal's own work of cohesion, so the work of adhesion is the latter. The work to part is the interface's, and a margin of under about 0.1 J/m² doesn't settle which would break first.", "notes_on_the_results": {"warnings": ["The ceramic's top, from which the height is taken, is at its highest O, and 0.31 Å above the bare face's. Of the atoms in its outer 1 Å, 9 of 10 O have risen by 0.11 to 0.40 Å and 1 of 10 O has sunk by 0.11 Å.", "By PET-MAD's energies of known phases, these two would react, by 1.65 eV an atom. This is their contact before any new phase has grown."]}, "run_times": ["search of a film's placings with PET-MAD (176 atoms): 312 s on 16 vCPUs (AMD EPYC).", "r²SCAN+rVV10 relaxation of a slab, 6 runs (56 to 176 atoms): 107 to 3,018 s each on 16 vCPUs (AMD EPYC, Intel Xeon)."]}